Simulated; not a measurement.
{"formula": "GeTe", "space_group": "R3m", "property": "point defect", "of": {"defect": "As on Te's site"}, "method": {"name": "DD-RSH-CAM supercell at one k-point, with the atoms relaxed from where r²SCAN+rVV10 left them after a search in PBEsol, and corrected for its size, with r²SCAN+rVV10's changes of energy in a larger supercell of 100 atoms", "program": "VASP 6.6.1, with our DFT code for the band gap and the permittivities, and pydefect 0.10.1 for the correction", "known_error": "Four deep acceptors' levels were 0.4 to 1.2 eV deeper than measured; those tests had no larger supercell and no relaxation in the hybrid. This method failed a later check on impurities in Ge, which was that check's only host with a gap under 1 eV. It missed 3 of 7 measured levels, and we allowed at most a fifth. With each missed one put at a band edge, it was off by 30% of the gap on average, and a guess of mid-gap by 38%. That leaves out 23 more, which it hadn't settled or hadn't been run for."}, "notes": ["Charges from +1 to −1 were calculated, in a supercell of 50 atoms whose images lie 10.8 Å apart. There, at one mean-value k-point, away from Γ, VASP relaxed 16 defect structures with PBEsol, and then, with r²SCAN+rVV10, the best at each charge that the defect held. A relaxation stops, often at its first step in the second functional, once it is predicted to gain under 4 meV more in the first or 8 meV in the second, and that gain is counted. One that runs out of steps may have up to 50 meV left. The size correction (after Kumagai and Oba) uses a static permittivity of 39 to 104 by axis.", "Only the nearest neighbours are listed, so longer bonds may be left out.", "A shallow level's depth isn't the hybrid's own, since the model takes its mass and permittivity from the study in r²SCAN.", "The remaining notes are on the crystal's structure and ground state.", "A real form can lie above another if it is made at high pressure or temperature. DFT can also misrank two forms, as r²SCAN puts rutile above anatase, and hcp Co above bcc.", "Without spin–orbit coupling, a narrow gap in r²SCAN+rVV10 of a compound of Sb, Te, Hg or Tl can be too wide as well as too narrow."], "caution": "Some of these results are doubtful; see the notes after them.", "values": {"host_band_gap_eV": 0.56, "stable_charges": [0, -1], "transition_levels": [{"charges": "0/-1", "above_valence_band_eV": 0.0, "below_conduction_band_eV": 0.56, "kind": "shallow acceptor"}]}, "structure": {"cell": {"a": 4.172, "c": 10.81}, "sites": [["Ge", "3a", 0, 0, 0], ["Te", "3a", 0, 0, 0.4677]], "relaxed_in": "r²SCAN+rVV10", "starting_structure": "a calculated one from the Materials Project"}, "ground_state": {"method": "r²SCAN+rVV10", "program": "our DFT code", "energy_above_hull_meV_per_atom": 24, "magnetic_order": "none"}, "notes_on_the_results": {"notes": ["VASP then relaxed the perfect cell and three of the defect's structures in DD-RSH-CAM, on the same lattice but without dispersion forces. The perfect cell's atoms moved by up to 0.01 Å, which gained 0.01 eV, and the defect's structures were given the same moves beforehand. The valence-band top is the perfect cell's highest level, moved by r²SCAN's step from its k-point to the true top, and the gap of 0.6 eV is DD-RSH-CAM's by our DFT code. These values leave out spin–orbit coupling, which narrows the ground state's gap by 0.08 eV. DD-RSH-CAM's share of exact exchange falls from 100% at short range to 3% at long range, which is the inverse of the crystal's electronic permittivity, and is half way between at 0.4 Å.", "With r²SCAN+rVV10, VASP also relaxed the states that are stable or nearly so in a larger supercell, of 100 atoms whose images lie 14.0 Å apart, and corrected them likewise. That changed their energies by −0.05 eV at −1. DD-RSH-CAM wasn't run in that cell, and its energies at those charges are given the same changes.", "As the Fermi level rises through the gap, the defect's charge goes from 0 to −1. (0/−1) is shallow: no deeper state of its hole was found, and a hydrogen-like model with a calculated band mass of 0.18 free-electron masses binds it by under 0.01 eV. No positive state was found to be stable in the gap.", "Counting from the valence-band top, the study from r²SCAN+rVV10's energies, in HSE06's gap of 0.7 eV, has (0/−1) shallow, under 0.01 eV from the valence-band top by a hydrogen-like model.", "At a charge of −1, it has 6 Ge at 2.58 to 3.08 Å, where Te had 6 Ge at 2.81 to 3.23 Å.", "In DD-RSH-CAM some of the charge is in a band at a charge of +1 and 0, so those are left out.", "The defect's own relaxation in DD-RSH-CAM gained 0.00 eV at −1.", "These further numbers aren't settled. A state at a charge of 0 isn't counted, since some of the charge is in a band. If it is counted, then by DD-RSH-CAM's own states, at +1, 0 and −1, (0/−1) lies 0.34 eV inside the valence band. The energy of so spread a hole depends on the cell. At its one k-point, the perfect crystal's highest filled level lies 0.41 eV below the valence-band top, and the hole gains up to 0.05 eV by exchange with itself.", "The functionals r²SCAN+rVV10, HSE06 and DD-RSH-CAM agree that this defect can turn negative (an acceptor level), and that it is stable at a charge of 0 and −1. A level counts here however deep it is, and needn't dope the crystal. The one level that can be compared is (0/−1): r²SCAN+rVV10, HSE06 and DD-RSH-CAM make it shallow by the same hydrogen-like model, and differ by under 1% of the gap. These results aren't independent: each hybrid starts from r²SCAN+rVV10's structures and spins and tries no other charge, and r²SCAN+rVV10 takes HSE06's band edges.", "The remaining notes are on the crystal's structure and ground state.", "The crystal lies 24 meV per atom above another structure of this formula, one from Alexandria in space group R-3m, whose strongest bonds, judged by their lengths, form layers."]}, "run_times": {"this_property": ["Our DFT code, r²SCAN DFPT permittivity and Born charges with their ground state (2 atoms, 9×9×9 k-mesh, 18×18×18 k-mesh for the density and further k-points of its own for the field's response): 2.1 min on 4 vCPUs (Intel Xeon 6975P-C).", "Our DFT code, RPA@r²SCAN dielectric matrix at one q-point with its ground state (2 atoms, 2×2×2 k-mesh, 488 empty bands, 150 eV screening cutoff): 3 s on 4 vCPUs (AMD EPYC).", "Our DFT code, DD-RSH-CAM single point (2 atoms, 7×7×7 k-mesh): 14 s on 16 vCPUs (AMD EPYC).", "Our DFT code, DD-RSH-CAM's screened stand-in single point with band energies (2 atoms, 7×7×7 k-mesh, bands at 8 k-points): 44 s on 16 vCPUs (AMD EPYC).", "Our DFT code, r²SCAN single point, 2 runs (2 atoms): 4 s (9×9×9 k-mesh) and 7 s (196 k-points) on 4 vCPUs (Intel Xeon).", "Our DFT code, r²SCAN single point with band energies, 4 runs (2 atoms): from 4 s (432 k-points, bands at 45 k-points) to 12 s (432 k-points, bands at 249 k-points) on 4 vCPUs, summing to 24 s.", "Our DFT code, HSE06 single point with band energies (2 atoms, 7×7×7 k-mesh, bands at 8 k-points): 24 s on 16 vCPUs (AMD EPYC).", "Our DFT code, r²SCAN DFPT Γ-point phonons, permittivity and Born charges with their ground state (2 atoms, 9×9×9 k-mesh, 18×18×18 k-mesh for the density and further k-points of its own for the field's response): 2.0 min on 4 vCPUs (AMD EPYC).", "pydefect, finite-size charge corrections, 18 runs: 1 to 4 s each on 4 vCPUs, summing to 44 s.", "Its runs, timed or not, include those on the perfect crystal, and the semilocal search for the defect's structures."]}}